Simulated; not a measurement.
{"formula": "CaSb3O(PO4)3", "space_group": "P2_1/m", "property": "Bader charges", "method": {"name": "r²SCAN, with Bader's analysis of the density", "program": "our DFT code", "known_error": "In our tests on over 100 crystals, our DFT code's and VASP's mean charges of an element differed by 0.01 e in the median, and by about 0.3 e at most, in perchlorates, where our DFT code's match a calculation with all the electrons."}, "notes": ["Sites are numbered by element in the order of the structure's list, and are given only where an element's atoms differ by 0.05 e or more.", "A Bader charge is not an oxidation state: in a salt it's usually smaller, and in an alloy it also counts how the atoms share the space.", "Our own script averages the atoms' charges, and gives any maximum of the density on a bond between two like atoms of a non-metal or metalloid to those atoms.", "The values leave out spin–orbit coupling.", "The remaining notes are on the crystal's structure and ground state.", "The gap in r²SCAN is typically 20 to 30% too narrow, by our tests."], "caution": "The crystal's structure or ground state is in some doubt; see the notes after the results.", "structure": {"cell": {"a": 8.326, "b": 6.89, "c": 10.958, "beta": 104.79}, "sites": [["Ca", "2e", 0.3789, 0.25, 0.8046], ["Sb", "2a", 0, 0, 0], ["Sb", "2e", 0.3449, 0.25, 0.2453], ["Sb", "2e", 0.7482, 0.25, 0.4304], ["P", "2e", 0.1742, 0.25, 0.5111], ["P", "2e", 0.6903, 0.25, 0.0941], ["P", "2e", 0.7532, 0.25, 0.7445], ["O", "2e", -0.0103, 0.25, 0.4384], ["O", "2e", 0.1279, 0.25, 0.1244], ["O", "2e", 0.2724, 0.25, 0.4098], ["O", "2e", 0.515, 0.25, 0.0085], ["O", "2e", 0.6854, 0.25, 0.2342], ["O", "2e", 0.8352, 0.25, 0.6359], ["O", "2e", 0.9024, 0.25, 0.8642], ["O", "4f", 0.2199, 0.5587, 0.9232], ["O", "4f", 0.224, 0.0744, 0.6003], ["O", "4f", 0.3609, 0.5751, 0.2509]], "relaxed_in": "r²SCAN", "starting_structure": "a calculated one from the Materials Project"}, "values": {"mean_charges_e": {"Ca": 1.72, "Sb": 2.11, "P": 3.87, "O": -1.51}, "charges_of_unlike_sites_e": {"Sb1": 2.12, "Sb2": 2.07, "Sb3": 2.15, "O1": -1.49, "O2": -1.28, "O3": -1.52, "O4": -1.56, "O5": -1.55, "O6": -1.53, "O7": -1.52, "O8": -1.54, "O9": -1.53, "O10": -1.55}, "mean_basin_volumes_Å3": {"Ca": 14.8, "Sb": 17.6, "P": 2.9, "O": 17.1}}, "ground_state": {"method": "r²SCAN", "program": "our DFT code", "energy_above_hull_meV_per_atom": 138, "magnetic_order": "none"}, "notes_on_the_results": {"notes": ["The remaining notes are on the crystal's structure and ground state.", "Started from a learned potential's guess instead, DFT relaxes the crystal into another form, with space group P2_1/m and 15.20 Å³ per atom, which is 39 meV per atom lower, and which the energy above the hull doesn't count."]}, "run_times": {"this_property": ["Our DFT code, r²SCAN single point with Bader charges (40 atoms, 72 k-points): 37 s on 16 vCPUs (AMD EPYC)."]}}